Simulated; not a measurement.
{"formula": "Ti3Ta3B4", "space_group": "Amm2", "property": "Bader charges", "method": {"name": "r²SCAN, with Bader's analysis of the density", "program": "our DFT code", "known_error": "In our tests on over 100 crystals, our DFT code's and VASP's mean charges of an element differed by 0.01 e in the median, and by about 0.3 e at most, in perchlorates, where our DFT code's match a calculation with all the electrons."}, "notes": ["Sites are numbered by element in the order of the structure's list, and are given only where an element's atoms differ by 0.05 e or more.", "A Bader charge is not an oxidation state: in a salt it's usually smaller, and in an alloy it also counts how the atoms share the space.", "Our own script averages the atoms' charges, and gives any maximum of the density on a bond between two like atoms of a non-metal or metalloid to those atoms.", "Electrons between the atoms, as in an electride, count as an atom's unless the density has a maximum there.", "The values leave out spin–orbit coupling."], "caution": "The crystal's structure or ground state is in some doubt; see the notes after the results.", "values": {"mean_charges_e": {"Ti": 1.15, "Ta": 0.84, "B": -1.49}, "charges_of_unlike_sites_e": {"Ti1": 1.27, "Ti2": 1.09, "Ta1": 0.89, "Ta2": 0.81}, "mean_basin_volumes_Å3": {"Ti": 10.0, "Ta": 14.6, "B": 11.7}}, "structure": {"cell": {"a": 3.233, "b": 8.587, "c": 8.68}, "sites": [["Ti", "2a", 0, 0, 0], ["Ti", "4e", 0.5, 0.2482, 0.0718], ["Ta", "2a", 0, 0, 0.643], ["Ta", "4d", 0, 0.18, 0.3222], ["B", "2b", 0.5, 0, 0.2158], ["B", "2b", 0.5, 0, 0.4303], ["B", "4e", 0.5, 0.1059, 0.8214]], "relaxed_in": "r²SCAN", "starting_structure": "a calculated one from the Alexandria database"}, "ground_state": {"method": "r²SCAN", "program": "our DFT code", "energy_above_hull_meV_per_atom": 27, "magnetic_order": "ferromagnetic", "kind_of_order_is_decided_in_this_method": false}, "notes_on_the_results": {"notes": ["The remaining notes are on the crystal's structure and ground state.", "The magnetic order is undecided, since the lowest states are too close to rank with confidence. DFT often gives a metal weak moments that the real one lacks, so this one's may not be real."]}, "run_times": {"this_property": ["Our DFT code, r²SCAN single point with Bader charges (10 atoms, 704 k-points, spin-polarised): 69 s on 16 vCPUs (AMD EPYC)."]}}